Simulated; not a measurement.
{"formula": "K5NpS6", "space_group": "C2/m", "property": "effective masses", "method": {"name": "r²SCAN+rVV10 without spin–orbit coupling or phonons, as the bare bands' conductivity masses, averaged over each edge's carriers at 300 K", "program": "The DFT code and BoltzTraP2 26.3.1"}, "notes": ["A carrier's mass is the harmonic mean over directions.", "The distance to the next band is the least at one k-point, among the states within 0.1 eV of the edge.", "A density-of-states mass gives the effective density of states at 300 K, and can lie under the conductivity mass where a band isn't parabolic.", "Values are capped at 50 mₑ. A heavier mass is only rough, and the interpolation's noise can make it far too light.", "In reality an actinide's 5f bands are much changed by spin–orbit coupling and by correlation, which are left out, so the figures for any edge that is made of them are only a rough guide.", "Coordinates of k are in the reciprocal axes of the conventional cell.", "The remaining notes are on the crystal's structure and ground state.", "With spin–orbit coupling a gap in r²SCAN+rVV10 is usually too narrow, so it needn't be nearer the real one than the gap without."], "caution": "Some of these results are doubtful; see the notes after them.", "structure": {"cell": {"a": 7.58, "b": 12.957, "c": 7.393, "beta": 110.25}, "sites": [["K", "2a", 0, 0, 0], ["K", "4g", 0, 0.3223, 0], ["K", "4h", 0, 0.1647, 0.5], ["Np", "2d", 0, 0.5, 0.5], ["S", "4i", 0.3033, 0, 0.7095], ["S", "8j", 0.2069, 0.3622, 0.71]], "relaxed_in": "r²SCAN+rVV10", "starting_structure": "a calculated one from the Alexandria database"}, "values": {"electron_mass_mₑ": "over 50", "electron_masses_by_direction_mₑ": {"at 3° from [10−1]": "over 50", "along b": "over 50", "at 5° from [101]": "over 50"}, "electron_density_of_states_mass_mₑ": 34, "effective_density_of_conduction_states_at_300_K_per_cm3": 5e+21, "conduction_bottom_at": "zone-boundary point k = (0, 1, 0.5)", "distance_to_the_next_conduction_band_eV": 0.39, "hole_mass_mₑ": 4.8, "hole_masses_by_direction_mₑ": {"at 9° from c": 2.8, "at 9° from the normal to the bc plane": 4.8, "along b": 16}, "hole_density_of_states_mass_mₑ": 6.7, "effective_density_of_valence_states_at_300_K_per_cm3": 4.3e+20, "valence_top_at": "zone-boundary point k = (0.5, 0.5, −0.5)", "distance_to_the_next_valence_band_eV": 0.02}, "ground_state": {"method": "r²SCAN+rVV10", "program": "dft", "energy_above_hull_meV_per_atom": 122, "magnetic_order": "none"}, "notes_on_the_results": {"notes": ["The conduction band comes within 0.02 eV of its bottom at the zone-boundary point k = (0.5, 0.5, −0.5) too.", "Electrons, whose edge lies at the zone-boundary point k = (0, 1, 0.5): 1700 mₑ at 3° from [10−1], 3000 along b and 3300 at 5° from [101], with a harmonic mean of 2500. Their band comes within 0.02 eV of that edge at the zone-boundary point k = (0.5, 0.5, −0.5), where the gap counts as direct. Their density-of-states mass, with all bands and valleys, is 34.2 mₑ. At the edge's own wavevector, the next band lies 0.48 eV higher. Among the states within 0.1 eV of the edge, that vertical distance falls to about 0.39 eV.", "The gap of these bands, 0.56 eV, is well under HSE06's with spin–orbit coupling, 1.46, so their edges may be other states than the real ones, or have other shapes.", "The remaining notes are on the crystal's structure and ground state.", "At its size, the gap in r²SCAN+rVV10 is typically 20 to 40% too narrow, by our tests, and can be under half the real one."], "on_the_method": {"known_error": "We have no test on bands as narrow as its electrons' and holes', whose masses depend strongly on the functional, and whose real carriers often hop as small polarons."}}, "run_times": {"this_property": ["r²SCAN+rVV10 single point with band energies, 4 runs (12 atoms, 80 k-points): from 29 s (bands at 55 k-points) to 40 s (bands at 320 k-points) on 16 vCPUs, summing to 2.2 min.", "BoltzTraP2, band interpolation and Boltzmann transport (12 atoms, 6 bands, 313 irreducible k-points): 4 s on 4 vCPUs (AMD EPYC).", "Together these used 36 vCPU-minutes."]}}